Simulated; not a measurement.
{"formula": "Li3NbO4", "space_group": "P2/c", "property": "point defect", "of": {"defect": "N on O's site", "site": ["O", "4g", 0.2749, 0.3901, 0.4976]}, "method": {"name": "r²SCAN supercell at one k-point, searched from several starting structures in PBEsol, relaxed in VASP, given its energies by single points in our DFT code, corrected for its size, and set against HSE06's band edges", "program": "VASP 6.6.1 for the supercells' structures, with our DFT code for their energies, our DFT code for the band edges and the permittivity, and pydefect 0.10.1 for the correction", "known_error": "Twenty-four acceptors' levels were 0.26 eV from measured ones on average, and mostly too deep; formation energies were 0.5 eV off for Schottky and Frenkel pairs, nearly all in halides, and a like calculation of neutral oxygen vacancies was 0.8 eV off. All those tests but the oxygen vacancies' had VASP's energies for the supercells, and not our DFT code's. The cells weren't relaxed again in our DFT code, which would usually change the energies only slightly. A capture's relaxation and emission peak are more sensitive to that."}, "notes": ["No charge more positive than +3 was calculated, though it may reach one, so a level may be missing, and the formation energy too high. Only the nearest neighbours are listed, so longer bonds may be left out. In such a compound of Nb, HSE06's gap may be too wide as well as too narrow, and the levels' depths err with it. The edges' error also passes into the formation energies of charged states, and of those with a shallow or localised carrier.", "The remaining notes are on the crystal's structure and ground state.", "In a wide-gap oxide of Ti, V, Nb, Ta, Mo or W, the gap in r²SCAN is typically 0 to 15% below the measured edge of absorption, by our tests."], "structure": {"cell": {"a": 5.11, "b": 6.009, "c": 5.109, "beta": 108.78}, "sites": [["Li", "2e", 0, 0.0884, 0.25], ["Li", "2e", 0, 0.6283, 0.25], ["Li", "2f", 0.5, 0.8713, 0.25], ["Nb", "2f", 0.5, 0.3416, 0.25], ["O", "4g", 0.257, 0.136, 0.0172], ["O", "4g", 0.2749, 0.3901, 0.4976]], "relaxed_in": "r²SCAN", "starting_structure": "a calculated one from the Open Quantum Materials Database"}, "values": {"host_band_gap_eV": 5.48, "stable_charges": null, "transition_levels": [{"charges": "+3/+2", "above_valence_band_eV": null, "below_conduction_band_eV": null}, {"charges": "+2/0", "above_valence_band_eV": null, "below_conduction_band_eV": null}, {"charges": "0/-1", "above_valence_band_eV": null, "below_conduction_band_eV": null}], "formation_energy_with_fermi_level_at_valence_band_top_eV": {"+3": null, "+2": null, "+1": null, "0": 2.58, "-1": 4.54}, "formation_energy_with_fermi_level_in_mid_gap_eV": 1.8, "growth_for_these_energies": {"favours_the_defect": "most", "chemical_potentials_from_elements_at_0_K_eV": {"N": -1.03, "O": -3.9}, "in_equilibrium_with": ["N₂ gas at 1000 K and 1 bar", "solid Li₈Nb₂O₉ from the Materials Project", "solid LiNb₃N₄ from our own calculations"]}, "unpaired_electrons": {"+3": null, "+2": null, "0": 1, "-1": 0}, "capture_of_a_carrier": {"charge_before": 0, "captures": "electron", "zero_phonon_line_eV": 3.52, "relaxation_energy_eV": null, "mean_phonon_energy_meV": null, "huang_rhys_factor": null, "classical_barrier_to_nonradiative_capture_eV": null, "emission_peak_if_radiative_eV": null, "emission_width_at_300_K_eV": null}}, "ground_state": {"method": "r²SCAN", "program": "our DFT code", "energy_above_hull_meV_per_atom": 6, "magnetic_order": "none"}, "notes_on_the_results": {"notes": ["Charges from +3 to −1 were calculated, in a supercell of 96 atoms whose images lie 9.8 Å apart. There, at one mean-value k-point, away from Γ, VASP relaxed 19 defect structures with PBEsol, and then, with r²SCAN, the best at each charge that the defect held. A relaxation stops, often at its first step in the second functional, once it is predicted to gain under 4 meV more in the first or 8 meV in the second, and that gain is counted. One that runs out of steps may have up to 50 meV left. The size correction (after Kumagai and Oba) uses a static permittivity of 15 to 29 by axis. Of two sites it is on the one that is lowest at a charge of −1, by 0.32 eV in PBEsol. Its other charges were started only there, and on another site its levels may differ.", "Aligned by the mean electrostatic potential, HSE06's valence-band top lies 0.76 eV below r²SCAN's, and its conduction-band bottom 0.40 eV above r²SCAN's, whose gap is 4.32 eV with the supercell's settings. Unless it is said below, a deep level stays put while those edges move, so its depth changes by that edge's shift.", "The formation energies and levels are from single points in our DFT code with r²SCAN, at the same k-point, on the structures that VASP relaxed: the perfect cell's and the defect's at charges of +3, +2, +1, 0 and −1. The elements' energies are our DFT code's too, as the chemical potentials are. The structures, the spins, the orbitals that decide which states count and the relaxation that follows a capture are VASP's. So are r²SCAN's own gap and band edges above, and the energy by which the perfect crystal traps a carrier, which therefore compares only roughly with the energies here.", "A charge between +2 and 0 may be stable too.", "At a charge of −1, it has 2 Nb at 1.93 to 2.06 Å and 4 Li at 2.12 to 2.31 Å, where O had 2 Nb at 1.99 to 2.15 Å and 4 Li at 2.12 to 2.39 Å. At a charge of 0, with one unpaired electron and 64% of the atoms' spin on one N, it has 2 Nb at 2.08 to 2.20 Å and 4 Li at 2.16 to 2.28 Å, where O had 2 Nb at 1.99 to 2.15 Å and 4 Li at 2.12 to 2.39 Å. At a charge of +2, with one unpaired electron and 59% of the atoms' spin on one N, it has 1 O at 1.42 Å and 2 Nb at 2.07 Å, where O had 2 Nb at 1.99 to 2.15 Å and 4 Li at 2.12 to 2.39 Å (of which 4 Li are now 2.39 to 3.22 Å away), and lies 0.9 Å off the site. At a charge of +3, it has 2 O at 1.42 to 1.50 Å, 1 Nb at 2.04 Å and 1 Li at 2.11 Å, where O had 2 Nb at 1.99 to 2.15 Å and 4 Li at 2.12 to 2.39 Å (of which 3 Li are now 3.07 to 3.58 Å away and 1 Nb is now 2.29 Å away), and lies 1.3 Å off the site.", "At a charge of 0 the defect can capture an electron from the conduction-band bottom, which frees 3.52 eV. The energy that the atoms then give to phonons is too sensitive to the small forces that were left on the initial structure, so it isn't given, and nor is what follows from it. Any error in HSE06's gap passes into these energies. The electron is taken from its band's edge, though by this method it first traps itself in this crystal, by 0.81 eV, which would lower the zero-phonon line by as much.", "N₂ and O₂ are taken as no richer than at 1000 K and 1 bar, and all else is at 0 K. With the Fermi level near enough to the valence-band top, or less than 0.94 eV below the conduction-band bottom, its energy is below zero, so it would form until it had pushed the Fermi level back.", "With two or more holes, this defect may have a lower structure than the search found, since the atoms around it can then bond or move in more ways than were tried. So the values that this is likeliest to change aren't given, and the others are for the structures that were found.", "The remaining notes are on the crystal's structure and ground state.", "The crystal lies 6 meV per atom above another structure of this formula, a measured one (COD 2009724) in space group I-43m."]}, "run_times": {"this_property": ["Our DFT code, r²SCAN single point (16 atoms, 60 k-points): 5 s on 4 vCPUs (Intel Xeon).", "Our DFT code, HSE06 single point with band energies (16 atoms, 45 k-points, bands at 6 k-points): 29 s on 16 vCPUs (AMD EPYC).", "Our DFT code, r²SCAN single point with band energies (16 atoms, 144 k-points, bands at 4 k-points): 9 s on 4 vCPUs (Intel Xeon).", "Our DFT code, r²SCAN DFPT Γ-point phonons, permittivity and Born charges with their ground state (16 atoms, 60 k-points, further k-points of its own for the field's response): 24 s on 16 vCPUs (AMD EPYC).", "pydefect, finite-size charge corrections, 23 runs: 2 to 3 s each on 4 vCPUs, summing to 53 s.", "Our DFT code, r²SCAN single point, 6 runs (96 atoms, 1 k-point): from 21 s (charged cell) to 53 s (spin-polarised) on 4 vCPUs (Intel Xeon), summing to 3.4 min.", "Its runs, timed or not, include those on the perfect crystal, and any on an element, but not those behind its hull of competing phases."]}}